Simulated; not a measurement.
{"formula": "Ca2AgAu3Ge4", "space_group": "P-4m2", "property": "optical response and colour of a metal", "method": {"name": "r²SCAN", "program": "dft", "known_error": "In our tests on 21 metals, its reflectance near 633 nm missed the measured one by 4 percentage points in the median, but by 19 to 28 in copper, TiN and AuAl₂, and in an earlier test by 38 in VN."}, "notes": ["The spectrum is that of independent particles, without local fields or spin–orbit coupling. The free electrons' damping isn't calculated, but taken as 0.1 eV. The transitions between bands are smeared by 0.1 eV, and their lifetimes, which would smooth peaks and dips, are left out.", "A reflectance is a flat surface's at normal incidence, and the colour is that of its mirror reflection in daylight. They and ε are means over polarisations. The film is free-standing and has that mean ε, and the sunlight is AM1.5G. The sphere is far smaller than the wavelength, and a value for a range is a mean over photon energy. The dip is the lowest clear local minimum from 390 to 750 nm, and its place is only rough.", "r²SCAN puts the filled d bands of Au too high, so any transitions from them begin too low, in a true metal by some tenths of an eV.", "The lowest plasmon is taken as the first energy at which ε₁ rises through zero with an ε₂ under 2, or under 5 if that zero is sharp. The strongest peak of energy loss can lie far higher. Over 8 eV ε₁ often grazes zero, so the plasmon can be many eV wide, and another zero could have counted. Its energy hasn't been tested against measurement."], "values": {"unscreened_plasma_energy_of_free_electrons_eV": 5.11, "least_unscreened_plasma_energy_over_polarisations_eV": 4.88, "polarisation_of_plasmon_and_onset": "none, as they are those of the mean ε", "lowest_plasmon_eV": 13.35, "interband_onset_eV": null, "reflectance_percent": {"450 nm": 39, "550 nm": 46, "633 nm": 59, "650 nm": 60}, "permittivity_at_633_nm": {"ε1": -6.5, "ε2": 10}, "dip_in_reflectance": {"wavelength_nm": 490, "reflectance_percent": 38}, "interband_ε2": {"0.5 eV": 80, "0.75 eV": 39, "1 eV": 33, "1.25 eV": 24, "1.5 eV": 12, "2 eV": 9.4, "3 eV": 11, "5 eV": 6.3}, "plasmonic_quality_−ε1/ε2_at_633_nm": 0.64, "colour_CIELAB": {"L*": 75, "a*": 10, "b*": 9, "C*": 14}, "sunlight_absorbed_by_an_opaque_piece_percent": 36, "daylight_through_a_10_nm_film_percent": 45, "width_of_hyperbolic_range_eV": 0.0, "absorption_of_a_small_sphere_in_water_um2_per_um3": {"400 to 700 nm": 24, "700 to 1350 nm": 5.4}, "mean_interband_ε2_from_800_to_2500_nm": 34}, "structure": {"cell": {"a": 4.338, "c": 10.92}, "sites": [["Ca", "2g", 0, 0.5, 0.2418], ["Ag", "1a", 0, 0, 0], ["Au", "1b", 0.5, 0.5, 0], ["Au", "2g", 0, 0.5, 0.6364], ["Ge", "1c", 0.5, 0.5, 0.5], ["Ge", "1d", 0, 0, 0.5], ["Ge", "2g", 0, 0.5, 0.8635]], "relaxed_in": "r²SCAN", "starting_structure": "a calculated one from the Alexandria database"}, "ground_state": {"method": "r²SCAN", "program": "dft", "energy_above_hull_meV_per_atom": 75, "magnetic_order": "none"}, "notes_on_the_results": {"notes": ["The free electrons' plasma energy is 5.11 eV (5.2 across c and 4.9 along c). The mean ε₁ first rises through zero at 2.42 eV, but with an ε₂ of 8.1 that is too damped to count as a plasmon. The lowest zero that is sharp, or has little loss, is the plasmon at 13.35 eV.", "Up to 8 eV, the mean ε₂ of the transitions between bands has a local peak of 11 at 3.1 eV. It is already over 1 at 0.3 eV, the lowest energy that is looked at, so no onset is given. A clear window, in which it stays under 1 just above the plasmon, is looked for only where the plasmon lies under 5 eV.", "Between 0.5 and 5 eV, a small sphere of it in water absorbs with its most prominent peak at 2.25 eV, where its cross-section for each volume is 30 μm² per μm³ and ε is −3.0 + 7.8i for the polarisation that absorbs most. By 5 eV that cross-section has risen further, to 74. The sphere's plasmon needs ε₁ near −3.5 and a small ε₂.", "From 3.01 eV to 3.33 eV, ε₁ is negative for one polarisation and positive for another, and that is the widest of several such stretches. But to count as hyperbolic it has to be larger in size than ε₂ in both, and no such range is 0.05 eV wide. Within that stretch it comes nearest at 3.19 eV, where ε is 0.73 + 11i across c and −0.77 + 12i along c."]}, "run_times": {"this_property": ["r²SCAN single point with independent-particle optics (10 atoms, 294 k-points, 147-point k-mesh for the optics, 147 bands, k·p interpolation between the k-points): 88 s on 4 vCPUs (AMD EPYC)."]}}